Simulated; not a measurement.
{"formula": "Cm2SiAt2", "space_group": "P-3m1", "property": "electric field gradients and quadrupole couplings", "method": {"name": "r²SCAN+rVV10", "program": "dft", "known_error": "In our tests on 74 crystals, none a known magnet or with a U, 83 quadrupole couplings lay typically 10% from the measured ones, but small ones can be far off, and in four salts with nearly degenerate d orbitals Fe's Mössbauer splittings were mostly 1.6 to 3 times too large."}, "notes": ["The gradients are for atoms at rest. Vzz is the tensor's principal value of largest size.", "Spin–orbit coupling is left out, which can move the gradients at and beside Cm and At. In our tests it moved some heavy elements' by next to nothing, and Bi's in Bi₂Se₃ by over half.", "We haven't compared a gradient at At with measurement, so the known error doesn't cover it.", "The gradients are those of the magnetic state, whose order, uneven filling of the orbitals or slight distortion can give a site a gradient or an asymmetry that the structure's symmetry forbids. Where it makes a site's atoms differ, the largest is given.", "The remaining notes are on the crystal's structure and ground state.", "Nearly all the compounds of At and Cm from which the hull is built are copies of like elements' compounds, so a missing competing phase is likelier than usual.", "Spin–orbit coupling, left out unless a result names it, is strong in At. In our r²SCAN tests it raised four astatides' formation energies by 0.2 eV per At atom, lowered KAtF₄'s by as much, and narrowed the astatides' gaps by up to 0.9 eV."], "caution": "Some of these results are doubtful; see the notes after them.", "structure": {"cell": {"a": 4.295, "c": 10.973}, "sites": [["Cm", "2d", "1/3", "2/3", 0.1438], ["Si", "1a", 0, 0, 0], ["At", "2d", "1/3", "2/3", 0.6598]], "relaxed_in": "r²SCAN+rVV10", "starting_structure": "a guess, made by putting other elements into another crystal's structure, with its cell estimated from like compounds, by learned potentials and a fit to DFT's volumes"}, "values": {"sites": {"Cm": {"Vzz_1e21_V_per_m2": null}, "Si": {"Vzz_1e21_V_per_m2": -0.38, "asymmetry": 0.0}, "At": {"Vzz_1e21_V_per_m2": 9.17, "asymmetry": 0.0, "Vzz_axis": "along c"}}}, "ground_state": {"method": "r²SCAN+rVV10", "program": "dft", "energy_above_hull_meV_per_atom": 0, "magnetic_order": "ferromagnetic", "kind_of_order_is_decided_in_this_method": false}, "notes_on_the_results": {"notes": ["In 10²¹ V/m², Vzz comes out as −0.26 (asymmetry 0.00) at Cm. That isn't given as a value, since the f shell may be partly filled, and this calculation can't be relied on for which of its orbitals are filled.", "By Löwdin's projections, At's p orbital along the axis of Vzz holds 1.71 electrons, and the two across it 1.73 each on average. These counts move charge from anions to cations, so they compare only between sites with like neighbours, and to about 0.03 electron. In our tests an imbalance of under 0.2 electron followed the gradient poorly.", "At Si, a coarser mesh of k-points may change the gradient by up to a quarter, or by 0.04 × 10²¹ V/m² where it is small.", "The remaining notes are on the crystal's structure and ground state.", "The magnetic order is undecided, since the lowest states are too close to rank with confidence.", "r²SCAN+rVV10 can choose the wrong magnetic order in a metal."]}, "run_times": {"this_property": ["r²SCAN+rVV10 single point with electric field gradients, 2 runs (5 atoms, spin-polarised): 26 s (1,125 k-points) and 1.7 min (2,888 k-points) on 16 vCPUs (Intel Xeon).", "r²SCAN+rVV10 single point (5 atoms, 576 k-points, spin-polarised): 40 s on 16 vCPUs (Intel Xeon).", "Together these used 45 vCPU-minutes."]}}